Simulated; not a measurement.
{"formula": "C9H14N2O7", "space_group": "P2_1", "property": "relaxed structure and formation energy", "method": {"name": "r²SCAN+rVV10", "program": "dft", "known_error": "On molecular and organic crystals with hydrogen in our tests, none with a Hubbard U, it put 14 formation energies 0.1 eV per atom below their measured enthalpies, and made volumes 5% too small, on average. Its competing phases and elements may have used any of our builds. Put on one zero, their energies agreed within 0.13 meV per atom in nine of ten, but about one magnetic run in fifty ended in another state."}, "notes": ["The hull is built from a list of measured and predicted phases of these elements, in the same method. Most of those were relaxed by a learned potential and then loosely by DFT, which in a few left the potential's cell as it was.", "The formation energy leaves out zero-point energy, which matters with so much hydrogen, and in our tests those of compounds rich in N–H bonds lay 0.06 to 0.19 eV per atom below their measured enthalpies.", "The cohesive energy is relative to free atoms, and not to free molecules.", "An organic compound can lie far above the hull and still keep, since its bonds change only over high barriers.", "The groups are judged by their atoms' distances, and leave out bonds to metals.", "A label such as C1 counts that element's sites, in the structure's order.", "The formation energy is relative to graphite, H₂ molecules, O₂ molecules and N₂ molecules.", "Our list of phases has no other structure of this formula, so none was compared.", "In a crystal of molecules, the gap in r²SCAN+rVV10 was typically 35 to 45% narrower than by G₀W₀ in our tests."], "values": {"formation_energy_eV_per_atom": -0.53, "energy_above_hull_meV_per_atom": 199, "cohesive_energy_eV_per_atom": 4.64, "band_gap_eV": 3.8, "gap_is_direct": false, "least_direct_gap_eV": 3.82, "density_g_per_cm3": 1.63, "volume_Å3_per_atom": 8.36, "magnetic_order": "none", "covalent_groups_of_non_metals_per_formula_unit": {"C9H10N2O5": 1, "H2O": 2}, "dimensions_of_bonding": 0, "is_polar": true, "nearest_neighbours_Å": {"H–O": 0.97, "H–N": 1.05, "C–H": 1.08, "C–O": 1.25, "C–N": 1.31, "C–C": 1.36}, "neighbours": {"C1": "1 H at 1.08 Å, 1 N at 1.35 Å and 1 C at 1.36 Å (N–C–C 118°)", "C2, C5, C8 and C9": "1 H at 1.09 to 1.10 Å, 1 O at 1.42 to 1.47 Å and 2 C at 1.48 to 1.54 Å", "C3": "3 C (1 at 1.36, 1 at 1.41 and 1 at 1.48 Å)", "C4": "2 H at 1.09 Å (108° apart), 1 O at 1.42 Å and 1 C at 1.51 Å (O–C–C 113°)", "C6": "1 O at 1.25 Å and 2 N at 1.36 and 1.38 Å", "C7": "1 N at 1.31 Å, 1 O at 1.34 Å and 1 C at 1.41 Å", "H1": "1 N at 1.05 Å, facing 1 O at 1.67 Å (N–H···O 175°)", "H2, H3, H4, H6, H9, H13 and H14": "1 C at 1.08 to 1.10 Å", "H5, H11 and H12": "1 O at 0.99 to 1.01 Å, facing 1 O at 1.53 to 1.71 Å (O–H···O 172 to 177°)", "H7, H8 and H10": "1 O at 0.97 to 0.98 Å, facing 1 O at 1.78 to 1.84 Å (O–H···O 166 to 179°)", "O1 and O7": "2 C at 1.34 to 1.47 Å (107 to 108° apart)", "O2 and O4": "2 H at 0.97 to 0.99 Å (105 to 108° apart)", "O3 and O6": "1 H at 0.99 to 1.01 Å and 1 C at 1.42 Å", "O5": "1 C at 1.25 Å", "N1": "1 H at 1.05 Å and 2 C at 1.35 and 1.38 Å (C–N–C 123°)", "N2": "2 C at 1.31 and 1.36 Å (116° apart)"}, "lowest_mixture_of_other_formulas": [{"formula": "(NH4)4(CO3)(HCO3)2·H2O", "space_group": "Fmm2", "share_of_atoms": 0.578, "formation_energy_eV_per_atom": -0.915, "structure_is_from": "the Materials Project"}, {"formula": "C", "share_of_atoms": 0.234}, {"formula": "H2O", "space_group": "R-3", "share_of_atoms": 0.188, "formation_energy_eV_per_atom": -1.067, "structure_is_from": "the Materials Project"}], "energy_above_that_mixture_meV_per_atom": 199}, "structure": {"cell": {"a": 5.964, "b": 7.098, "c": 12.64, "beta": 91.79}, "sites": [["C", "2a", 0.013, 0, 0.0086], ["C", "2a", 0.1422, 0.4905, 0.1883], ["C", "2a", 0.1455, 0.497, 0.071], ["C", "2a", 0.1938, 0.9023, 0.3575], ["C", "2a", 0.2047, 0.6972, 0.3258], ["C", "2a", 0.2769, 0.5355, 0.8653], ["C", "2a", 0.3694, 0.5136, 0.04], ["C", "2a", 0.394, 0.4718, 0.2184], ["C", "2a", 0.4406, 0.6227, 0.3019], ["H", "2a", 0.0641, 0.0154, 0.1712], ["H", "2a", 0.0243, 0.9347, 0.3817], ["H", "2a", 0.0435, 0.377, 0.2223], ["H", "2a", 0.1382, 0.6127, 0.3908], ["H", "2a", 0.1288, 0.2901, 0.4573], ["H", "2a", 0.1922, 0.9898, -0.0009], ["H", "2a", 0.1744, 0.6789, 0.6617], ["H", "2a", 0.2365, 0.8711, 0.6123], ["H", "2a", 0.3078, 0.9244, 0.4259], ["H", "2a", 0.3628, 0.3955, 0.4632], ["H", "2a", 0.3791, 0.151, 0.5634], ["H", "2a", 0.4063, 0.0248, 0.2588], ["H", "2a", 0.4431, 0.3319, 0.2456], ["H", "2a", 0.4553, 0.2334, 0.7317], ["O", "2a", 0.0744, 0.6686, 0.2306], ["O", "2a", 0.125, 0.7704, 0.6085], ["O", "2a", 0.2449, 0.0278, 0.2741], ["O", "2a", 0.2643, 0.3122, 0.5022], ["O", "2a", 0.3216, 0.5512, 0.7697], ["O", "2a", 0.45, 0.0454, 0.6068], ["O", "2a", 0.4831, 0.0077, 0.8784], ["N", "2a", 0.0546, 0.5198, 0.8914], ["N", "2a", 0.4393, 0.5328, 0.9432]], "relaxed_in": "r²SCAN+rVV10", "before_relaxation": {"source": "a measured one from the Crystallography Open Database", "space_group": "P2_1", "cell": {"a": 6.031, "b": 7.249, "c": 12.869, "beta": 91.92}, "sites": [["C", "2a", 0.0097, 0, 0.0079], ["C", "2a", 0.1446, 0.4922, 0.1859], ["C", "2a", 0.1471, 0.4985, 0.0703], ["C", "2a", 0.194, 0.8967, 0.352], ["C", "2a", 0.2071, 0.6954, 0.321], ["C", "2a", 0.2784, 0.5348, 0.8678], ["C", "2a", 0.3693, 0.5143, 0.0399], ["C", "2a", 0.3939, 0.4733, 0.2157], ["C", "2a", 0.4406, 0.6222, 0.2978], ["H", "2a", 0.035, 0.0161, 0.1579], ["H", "2a", 0.045, 0.9271, 0.3735], ["H", "2a", 0.068, 0.3961, 0.2142], ["H", "2a", 0.149, 0.6191, 0.3787], ["H", "2a", 0.155, 0.2961, 0.47], ["H", "2a", 0.156, 0.9901, 0.0006], ["H", "2a", 0.161, 0.6921, 0.6566], ["H", "2a", 0.215, 0.8551, 0.6099], ["H", "2a", 0.29, 0.9191, 0.4128], ["H", "2a", 0.345, 0.3701, 0.4705], ["H", "2a", 0.393, 0.1331, 0.5753], ["H", "2a", 0.394, 0.0151, 0.2608], ["H", "2a", 0.434, 0.3471, 0.2418], ["H", "2a", 0.466, 0.2181, 0.7294], ["O", "2a", 0.078, 0.6677, 0.2267], ["O", "2a", 0.1267, 0.7679, 0.6108], ["O", "2a", 0.2438, 0.02, 0.2699], ["O", "2a", 0.2668, 0.3032, 0.4994], ["O", "2a", 0.323, 0.5501, 0.7743], ["O", "2a", 0.4524, 0.0446, 0.612], ["O", "2a", 0.4842, 0.0093, 0.8792], ["N", "2a", 0.0579, 0.5186, 0.8933], ["N", "2a", 0.44, 0.5329, 0.9454]]}}, "measured": ["Measured at 135 K: a = 6.031 Å, b = 7.249 Å, c = 12.869 Å and β = 91.92° (Bats et al., Acta Crystallographica C, 2000; COD 2011291). The relaxed volume is 4.9% smaller. In the measured cell, the relaxed fractional coordinates put every atom but H within 0.08 Å of its measured place, and every H within 0.25 Å. A measured place of H is often rough, above all where it was found with X-rays, which hardly see H and put it too near the atom that it is bonded to."], "notes_on_the_results": {"notes": ["DFT reaches this structure both by itself and after a learned potential has taken the relaxation's first steps. No distortion of lower symmetry was looked for, except any that an order of spins or orbitals brings, so the crystal may be unstable against one.", "The strongest bonds, judged by their lengths, form separate C₉H₁₀O₅N₂ and H₂O groups, and the shortest contact between those is H–O at 1.53 Å. Between atoms other than H it is O–O at 2.54 Å.", "No moments survive from a start with parallel spins.", "The band gap is indirect, from the zone-boundary point k = (0.5, 0, 0) to a point near k = (0, 0.25, 0.5). The least direct gap lies at a point near k = (0, 0.25, 0). Here k is in the reciprocal axes of the conventional cell."]}, "run_times": {"relaxation_and_ground_state": ["The learned potential PET-MAD, first guess at the structure, which DFT may not use (64 atoms): 33 s on 4 vCPUs (Intel Xeon).", "r²SCAN+rVV10 single point, 2 runs (64 atoms, 16 k-points, spin-polarised): 9 to 13 s each on 16 vCPUs (AMD EPYC).", "r²SCAN+rVV10 relaxation, 4 runs (64 atoms): from 13 s (12 k-points, 9 steps) to 48 s (16 k-points, 12 steps) on 16 vCPUs, summing to 2.2 min.", "r²SCAN+rVV10 single point with band energies, 2 runs (64 atoms, 16 k-points): 18 s (bands at 31 k-points) and 25 s (bands at 56 k-points) on 16 vCPUs (AMD EPYC).", "Together these used 54 vCPU-minutes."]}}